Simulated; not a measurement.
{"reaction": "SbMe2(vinyl) → SbMe2 + vinyl", "what": "Loss of vinyl from dimethyl(vinyl)antimony as a radical, in the gas", "ligands": {"Me": "methyl", "vinyl": "vinyl"}, "about": "Each species is calculated as one uncharged molecule in vacuum, in its lowest form found, whatever its form in a real solid, liquid or vapour. Molecules are chosen to fill series, and some have never been made.", "series": ["Loss of vinyl from MMe2(vinyl) as a radical, in the gas", "Loss of X from SbMe2X as a radical, in the gas", "Loss of vinyl from Sb(vinyl)Z2 as a radical, in the gas"], "method": {"program": "The DFT code, in Gaussian basis sets, with all electrons and scalar relativity (X2C).", "structures": "Shapes, conformers and spins were searched with the learned potential OrbMol-v2. The lowest few of each spin were then relaxed in PBE0-D3(BJ), which also gave the harmonic vibrations. That used x2c-TZVPPall on C and H, and the energies' basis on other atoms.", "energies": "Single points on those structures, each with a search for lower electronic states, in x2c-TZVPPall (quadruple zeta from K on) with added diffuse functions, and with no counterpoise correction. Open shells are unrestricted, and so is a singlet where that lowers it. Each species has the spin that is lowest in ωB97M-V, which is the main method. ωB97M(2) is a double hybrid.", "CCSD(T)": "On restricted Hartree–Fock orbitals, in x2c-TZVPPall, plus MP2's change on going to x2c-QZVPPall with added diffuse functions. Hf to Hg instead have cc-pwCVTZ-PP and cc-pwCVQZ-PP, with core potentials. The valence is correlated, with any shells just under it, and the rest is frozen. It isn't extrapolated to a complete basis.", "thermal_terms": "An ideal gas at 1 bar, of rigid rotors with PBE0-D3(BJ)'s unscaled harmonic vibrations. The entropy of modes under about 100 cm⁻¹ is damped by Grimme's formula. Only one conformer counts, so entropies and free energies of floppy molecules are rough. All the methods share these terms, and the spin–orbit shift.", "charges_and_bond_orders": "Intrinsic charges and spin populations come from the DFT code's own form of intrinsic atomic orbitals, and bond orders are Wiberg–Mayer indices in similar orbitals.", "spin_orbit_coupling": "Its shift is that of self-consistent two-component PBE0, in a triple-zeta basis with spin–orbit core potentials on heavy atoms. A light degenerate radical has its first-order lowering instead, and a free F, Cl or Br atom has its hydride's shift plus that lowering (an atom's from the DFT code's built-in PBE atom)."}, "check_against_measurements": "This reaction counts as unchecked, as the check had too few cases like it. On 36 measured main-group bond enthalpies (nearly all to H, halogens or alkyls, and none of them to Ga or In), ωB97M-V is off by a mean of 10 kJ/mol (3.1%), and passes the marks that were set beforehand.", "check_of_the_search": "Of 139 random reactions that were searched again, with 2.5 times the effort and other random starts, 0 of 263 species and 2 of 32 saddles came out over 4 kJ/mol lower. The largest fall in a barrier was 41 kJ/mol (13%). The reaction enthalpies moved by a mean of 0.1 kJ/mol (0.04%). That leaves out 1 whose repeat hadn't ended.", "products_less_reactants": {"enthalpy_at_298_K_kJ_per_mol": {"ωB97M-V": 280.9, "PBE0-D3(BJ)": 274.8, "r²SCAN-D4": 258.7, "ωB97M(2)": 289.4, "CCSD(T)": 282.8}, "agreement": "The 5 values agree on its sign. They span 31 kJ/mol, or 11% of ωB97M-V's.", "its_parts_kJ_per_mol": {"ωB97M-V electronic energy": 294.8, "spin–orbit shift": -0.9, "PBE0-D3(BJ) zero-point energy": -15.7, "heating to 298 K": 2.7}, "PBE0-D3(BJ)_entropy_at_298_K_J_per_mol_K": 173, "ωB97M-V_Gibbs_energy_at_1_bar_kJ_per_mol": {"298 K": 229, "500 K": 194, "700 K": 158}, "D3(BJ)_dispersion's_part_of_PBE0's_value_kJ_per_mol": 10.3}, "the_broken_bond_in_PBE0-D3(BJ)": {"ligand": "vinyl", "distances_Å": {"Sb–C": 2.135}, "bond_order": 0.92, "relaxed_force_constant_N_per_m": 225, "ligand's_intrinsic_charge_e": -0.26, "ligand's_Bader_charge_e": -0.4, "electronic_energy_to_part_the_unrelaxed_fragments_kJ_per_mol": 305, "their_relaxation_afterwards_kJ_per_mol": {"the rest": -1, "the ligand": -16}}, "ceilings_on_the_rate": {"method": "A rough ceiling, as no path was searched: the equilibrium constant, times the rate at which the two products would rejoin if every collision of hard spheres 5 Å across did so, and at most kT/h. A barrier to rejoining, a change of spin or the need to line up makes the real rate lower, perhaps by powers of ten. It's the forward rate alone, in the high-pressure limit, so a small molecule at a reactor's pressure can be far slower, and a surface far faster. The rates aren't checked against measurements, and an error of 10 kJ/mol changes one 8-fold at 300 °C. The methods share their entropies, whose error can be tenfold too, and isn't in the spread.", "200 °C": {"log10_of_the_rate_per_s": {"ωB97M-V": -12.0, "PBE0-D3(BJ)": -11.3, "r²SCAN-D4": -9.6, "ωB97M(2)": -12.9, "CCSD(T)": -12.2}, "spread_across_methods_in_powers_of_ten": 3.4, "in_ωB97M-V": {"set_by": "the products' parting", "ΔH_kJ_per_mol": 280, "log10_of_the_prefactor_of_exp(−ΔH/RT)_per_s": 18.9}}, "300 °C": {"log10_of_the_rate_per_s": {"ωB97M-V": -6.6, "PBE0-D3(BJ)": -6.1, "r²SCAN-D4": -4.6, "ωB97M(2)": -7.4, "CCSD(T)": -6.8}, "spread_across_methods_in_powers_of_ten": 2.8, "in_ωB97M-V": {"set_by": "the products' parting", "ΔH_kJ_per_mol": 279, "log10_of_the_prefactor_of_exp(−ΔH/RT)_per_s": 18.8}}, "400 °C": {"log10_of_the_rate_per_s": {"ωB97M-V": -2.8, "PBE0-D3(BJ)": -2.4, "r²SCAN-D4": -1.1, "ωB97M(2)": -3.5, "CCSD(T)": -3.0}, "spread_across_methods_in_powers_of_ten": 2.4, "in_ωB97M-V": {"set_by": "the products' parting", "ΔH_kJ_per_mol": 278, "log10_of_the_prefactor_of_exp(−ΔH/RT)_per_s": 18.7}}}, "species": [{"species": "SbMe2(vinyl)", "name": "dimethyl(vinyl)antimony", "formula": "C4H9Sb", "spin": "singlet", "starts_relaxed": {"by the learned potential": 32, "by DFT, until clearly higher": 3}, "in_PBE0-D3(BJ)": {"bonds_to_the_centre": [{"ligand": "Me", "count": 2, "distances_Å": {"Sb–C": 2.157}, "bond_order": 0.94, "relaxed_force_constant_N_per_m": 208, "ligand's_intrinsic_charge_e": -0.24}, {"ligand": "vinyl", "count": 1, "distances_Å": {"Sb–C": 2.135}, "bond_order": 0.92, "relaxed_force_constant_N_per_m": 225, "ligand's_intrinsic_charge_e": -0.26}], "angles_degrees": {"C–Sb–C": [94, 95]}, "centre's_charge_e": {"intrinsic": 0.75, "Bader": 1.11}, "dipole_moment_D": 0.64, "highest_filled_level_eV": -6.56, "orbital_gap_eV": 6.13, "zero_point_energy_kJ_per_mol": 299.6, "entropy_at_298_K_J_per_mol_K": 383, "strongest_harmonic_infrared_bands_[cm⁻¹,km/mol]": [[528, 53], [781, 25], [989, 31], [3058, 30], [3159, 26]], "atoms_Å": "Sb 0.000 0.000 0.000; C -1.396 -0.718 1.479; H -0.887 -0.861 2.432; H -1.823 -1.664 1.149; H -2.199 0.008 1.604; C 0.794 1.541 1.284; H 0.045 2.320 1.419; H 1.682 1.978 0.828; H 1.054 1.116 2.253; C 2.154 -2.139 -0.431; C 1.513 -1.426 0.485; H 1.943 -2.034 -1.491; H 2.921 -2.862 -0.166; H 1.758 -1.563 1.538"}}, {"species": "SbMe2", "name": "dimethylantimony", "formula": "C2H6Sb", "spin": "doublet", "⟨S²⟩_in_ωB97M-V": 0.754, "starts_relaxed": {"by the learned potential": 16, "by DFT, until clearly higher": 1}, "in_PBE0-D3(BJ)": {"bonds_to_the_centre": [{"ligand": "Me", "count": 2, "distances_Å": {"Sb–C": 2.16}, "bond_order": 0.97, "relaxed_force_constant_N_per_m": 205, "ligand's_intrinsic_charge_e": -0.23}], "angles_degrees": {"C–Sb–C": [93]}, "centre's_charge_e": {"intrinsic": 0.46, "Bader": 0.7}, "centre's_intrinsic_spin_population": 1.01, "dipole_moment_D": 0.82, "highest_filled_level_eV": -5.53, "orbital_gap_eV": 3.17, "zero_point_energy_kJ_per_mol": 187.7, "entropy_at_298_K_J_per_mol_K": 322, "strongest_harmonic_infrared_bands_[cm⁻¹,km/mol]": [[522, 40], [838, 24], [1455, 16], [3054, 23], [3163, 12]], "atoms_Å": "Sb 0.000 0.000 0.000; C 1.793 -0.312 -1.163; H 2.605 0.291 -0.754; H 2.077 -1.364 -1.120; H 1.621 -0.027 -2.200; C 0.912 -0.697 1.830; H 0.193 -0.646 2.646; H 1.244 -1.728 1.705; H 1.774 -0.073 2.070"}}, {"species": "vinyl", "name": "vinyl radical", "formula": "C2H3", "smiles": "[CH]=C", "spin": "doublet", "⟨S²⟩_in_ωB97M-V": 0.762}], "run_times": ["search over shapes, conformers and spins, with the learned potential OrbMol-v2, 3 runs (5 to 14 atoms): 14 to 71 s each on 4 vCPUs (AMD EPYC).", "PBE0-D3(BJ) relaxations and vibrations, in the DFT code, 3 runs (5 to 14 atoms): 19 to 262 s each on 4 vCPUs (AMD EPYC).", "single points in four functionals, with PBE0's charges and bond orders, in the DFT code, 3 runs (5 to 14 atoms): 16 to 116 s each on 4 vCPUs (AMD EPYC).", "PBE0 single points without and with spin–orbit coupling, in the DFT code, 3 runs (5 to 14 atoms): 5 to 20 s each on 4 vCPUs (AMD EPYC).", "CCSD(T) in a triple-zeta basis, and MP2 in a quadruple-zeta one, in the DFT code (14 atoms): 44 s on 16 vCPUs (AMD EPYC).", "CCSD(T) in a triple-zeta basis, and MP2 in a quadruple-zeta one, in the DFT code (9 atoms): 71 s on 8 vCPUs (Intel Xeon).", "CCSD(T) in a triple-zeta basis, and MP2 in a quadruple-zeta one, in the DFT code (5 atoms): 8 s on 4 vCPUs (AMD EPYC).", "PBE0-D3(BJ) single points of the two unrelaxed fragments, in the DFT code (9 atoms): 9 s on 4 vCPUs (AMD EPYC)."]}